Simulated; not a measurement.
{"material": "amorphous Ti₅₉Si₃₀Nb₁₁ oxide", "family": "optical oxide films and glasses", "design": {"base": "Ti", "second": "Si", "second_percent": 30, "third": "Nb", "third_percent": 11, "fourth": null, "fourth_percent": 0}, "nominal_atomic_percent": {"Nb": 3.6, "O": 67.27, "Si": 9.82, "Ti": 19.31}, "method": "One cell of this glass, which learned potentials quenched from the melt and DFT then relaxed. One cell's values scatter about the glass's. Springs kept the hot anions from pairing. So fast a quench leaves more disorder than a real glass has, and the composition may really crystallise or unmix. VASP then calculated the cells in r²SCAN+rVV10 at one k-point, without spin. A cell counts as relaxed if no force is over 0.15 eV/Å. A learned potential proposes how the ions follow a strain or a field, and directions in which it slides are pinned. That can leave one cell's modulus a fifth too high. The moduli are Voigt's averages, an upper bound. Neighbours are counted within 1.32 times the cation's usual distance to its three nearest anions, and their means are over the cations. The mean bond length averages each kind of bond's median. The formation energy is from the elements' crystals and molecules, whose runs had their own cutoff and k-meshes, with no correction. The electrons' responses are plain r²SCAN's. The spectrum is of independent electrons on a finer mesh, with the empty bands raised by HSE06's shift. Tauc's line is fitted where α is 30,000 to 200,000 per cm, and no gap is given where it ends well below the cells' lowest transitions. The index is at 633 nm, from ε∞ in a finite field, with that spectrum's dispersion.", "check_against_measurements": {"summary": "Against measurements on dense films and bulk glasses of oxides and oxynitrides, this method's mean error, and its root-mean-square error in a change, were: density 1% low and 5% (45 cases); Young's modulus 18% low and 21% (29 cases); index 1% high and 3% (34 cases); dielectric constant κ 3% low and 37% (76 cases); Tauc gap 13% low and 23% (31 cases, and 1 with no value). Over amorphous materials of all sorts, they were 1% high and 2% for 50 bond lengths, and 1% high and 13% for 53 coordination numbers. No formation energy or thermal conductivity was compared.", "properties": {"density": {"bar": "met", "least_change_taken_as_resolved": "12%"}, "Young's modulus": {"bar": "missed, with an error in a change of 21% (23% among films), against a bar of 11% and 64% for predicting no change", "least_change_taken_as_resolved": "26%"}, "refractive index": {"bar": "missed, with an error in a change of 4.1% among films, against a bar of 3.5% and 19% for predicting no change", "least_change_taken_as_resolved": "7%"}, "dielectric constant κ": {"bar": "missed, with an error in a change of 37% (45% among films), against a bar of 15% and 90% for predicting no change", "least_change_taken_as_resolved": "57%"}, "Tauc gap": {"bar": "missed, with an error in a change of 23%, against a bar of 9% and 39% for predicting no change", "least_change_taken_as_resolved": "26%"}, "mean bond length": {"bar": "missed, with an error in a change of 2.7% among films, against a bar of 2% and 22% for predicting no change", "least_change_taken_as_resolved": "4%"}, "mean coordination number": {"bar": "missed, with an error in a change of 13% (15% among films), against a bar of 10% and 69% for predicting no change", "least_change_taken_as_resolved": "17%"}}}, "atoms_in_the_cell": {"Nb": 4, "O": 70, "Si": 10, "Ti": 20}, "density_g_per_cm3": 3.524, "youngs_modulus_gpa": 103.613, "mean_coordination": 5.088, "mean_bond_length_angstrom": 1.864, "formation_energy_ev_per_atom": -3.124, "static_dielectric_constant": 15.737, "refractive_index": 2.084, "tauc_gap_ev": 4.393, "bulk_modulus_gpa": 72.511, "shear_modulus_gpa": 41.056, "electronic_dielectric_constant": 4.133, "hse06_gap_between_levels_at_gamma_ev": 4.359, "failures": [], "structure_from_the_learned_potential": {"cubic_cell_side_angstrom": 10.922, "positions_angstrom": {"Nb": [[10.502, 1.234, 2.206], [8.8, 6.501, 3.917], [4.334, 6.132, 2.332], [3.168, 8.208, 6.086]], "O": [[2.486, 6.364, 2.558], [3.729, 4.057, 5.841], [10.198, 3.584, 9.146], [5.94, 5.176, 6.789], [4.931, 0.85, 5.402], [7.189, 10.725, 1.035], [7.34, 4.251, 9.903], [6.227, 9.865, 4.015], [10.769, 6.523, 3.194], [4.519, 3.382, 9.198], [7.894, 6.921, 10.495], [5.89, 5.786, 1.219], [4.026, 10.917, 3.161], [1.974, 3.572, 7.709], [4.169, 8.185, 8.47], [8.269, 9.376, 9.509], [10.294, 10.36, 2.734], [3.068, 10.089, 6.35], [1.527, 1.746, 1.418], [8.829, 1.832, 2.52], [7.122, 7.467, 8.059], [3.11, 8.464, 4.248], [0.408, 5.795, 10.431], [6.188, 3.793, 4.619], [1.66, 7.944, 7.537], [4.747, 7.939, 2.284], [7.743, 1.722, 10.482], [7.121, 6.86, 4.619], [1.034, 3.977, 5.292], [3.978, 9.984, 0.703], [5.262, 5.743, 9.178], [8.855, 0.85, 7.468], [2.538, 5.694, 8.748], [0.299, 10.443, 0.39], [7.676, 9.646, 6.428], [3.721, 1.36, 7.573], [10.605, 7.798, 0.926], [5.104, 1.587, 0.786], [9.701, 7.241, 8.616], [1.657, 8.681, 10.249], [0.318, 2.02, 3.752], [7.121, 3.481, 1.889], [0.679, 4.495, 1.754], [3.471, 6.705, 10.813], [6.33, 1.456, 3.241], [3.786, 6.397, 6.687], [7.024, 2.748, 7.628], [2.114, 3.661, 10.313], [10.164, 9.297, 7.185], [8.025, 1.983, 5.209], [9.795, 6.55, 5.763], [3.051, 0.994, 10.251], [5.23, 8.252, 6.084], [4.75, 5.745, 4.119], [9.261, 4.546, 0.607], [9.426, 3.425, 6.757], [0.389, 5.47, 7.361], [2.637, 3.237, 3.323], [1.078, 1.45, 8.903], [8.942, 4.544, 4.335], [5.571, 10.866, 9.723], [1.812, 6.597, 5.354], [0.465, 8.785, 4.574], [8.539, 6.256, 2.08], [10.301, 1.899, 0.275], [8.82, 8.554, 4.093], [3.748, 4.467, 1.137], [2.301, 1.516, 5.363], [9.713, 10.784, 5.186], [1.774, 8.905, 2.03]], "Si": [[10.075, 9.602, 4.147], [4.447, 0.381, 10.82], [5.4, 0.341, 3.948], [8.294, 2.234, 6.771], [3.487, 0.718, 6.126], [0.806, 8.907, 0.684], [9.104, 10.388, 6.637], [5.13, 4.751, 5.386], [8.27, 7.791, 9.181], [1.648, 2.676, 4.462]], "Ti": [[1.425, 7.368, 3.734], [7.574, 3.057, 3.798], [1.077, 1.023, 10.607], [10.302, 4.671, 5.883], [6.819, 8.666, 5.181], [5.419, 6.955, 7.754], [6.807, 1.729, 1.39], [2.696, 7.559, 9.326], [2.142, 3.536, 1.574], [10.741, 7.566, 7.182], [10.503, 5.929, 1.233], [2.393, 5.098, 6.641], [3.709, 4.992, 10.203], [3.589, 9.356, 2.345], [7.488, 5.471, 0.545], [0.795, 4.638, 9.159], [9.052, 3.14, 10.394], [6.087, 4.052, 8.523], [7.331, 10.8, 10.227], [2.786, 2.307, 8.736]]}}, "structure_relaxed_by_dft": {"cubic_cell_side_angstrom": 10.876, "positions_angstrom": {"Nb": [[10.479, 1.149, 2.149], [8.732, 6.488, 3.91], [4.302, 6.121, 2.31], [3.137, 8.208, 6.087]], "O": [[2.44, 6.333, 2.527], [3.744, 4.029, 5.819], [10.148, 3.605, 9.08], [5.925, 5.187, 6.755], [4.956, 0.876, 5.365], [7.119, 10.661, 1.033], [7.3, 4.19, 9.869], [6.221, 9.828, 3.981], [10.699, 6.526, 3.168], [4.488, 3.392, 9.18], [7.864, 6.831, 10.445], [5.821, 5.755, 1.189], [4.012, 0.009, 3.138], [1.972, 3.59, 7.684], [4.136, 8.163, 8.459], [8.284, 9.295, 9.503], [10.278, 10.26, 2.793], [3.101, 10.076, 6.354], [1.536, 1.684, 1.36], [8.811, 1.795, 2.463], [7.124, 7.433, 8.011], [3.07, 8.437, 4.24], [0.469, 5.79, 10.419], [6.218, 3.803, 4.573], [1.655, 7.929, 7.495], [4.721, 7.931, 2.288], [7.715, 1.674, 10.419], [7.061, 6.827, 4.623], [1.024, 3.929, 5.238], [3.922, 9.927, 0.683], [5.249, 5.742, 9.151], [8.811, 0.888, 7.486], [2.532, 5.712, 8.732], [0.174, 10.431, 0.476], [7.616, 9.656, 6.438], [3.78, 1.407, 7.545], [10.484, 7.764, 0.894], [5.067, 1.577, 0.758], [9.689, 7.142, 8.567], [1.603, 8.736, 10.224], [0.349, 1.942, 3.686], [7.128, 3.488, 1.824], [0.663, 4.433, 1.77], [3.448, 6.724, 10.8], [6.323, 1.47, 3.189], [3.769, 6.392, 6.669], [6.941, 2.742, 7.556], [2.102, 3.65, 10.256], [10.092, 9.262, 7.242], [8.006, 1.956, 5.166], [9.732, 6.503, 5.739], [3.033, 0.978, 10.163], [5.205, 8.24, 6.082], [4.714, 5.725, 4.095], [9.25, 4.524, 0.577], [9.36, 3.434, 6.736], [0.415, 5.457, 7.305], [2.654, 3.189, 3.286], [1.071, 1.439, 8.814], [8.938, 4.507, 4.295], [5.546, 10.79, 9.655], [1.792, 6.52, 5.319], [0.45, 8.695, 4.705], [8.459, 6.204, 2.083], [10.292, 1.9, 0.223], [8.773, 8.521, 4.141], [3.708, 4.461, 1.125], [2.308, 1.505, 5.354], [9.702, 10.751, 5.24], [1.706, 8.86, 2.051]], "Si": [[10.05, 9.551, 4.222], [4.42, 0.359, 10.75], [5.4, 0.354, 3.908], [8.238, 2.238, 6.733], [3.523, 0.749, 6.109], [0.728, 8.89, 0.712], [9.058, 10.365, 6.678], [5.141, 4.73, 5.346], [8.271, 7.712, 9.151], [1.649, 2.632, 4.416]], "Ti": [[1.412, 7.326, 3.716], [7.603, 3.047, 3.751], [1.062, 0.969, 10.5], [10.264, 4.645, 5.842], [6.794, 8.65, 5.181], [5.411, 6.948, 7.719], [6.777, 1.725, 1.337], [2.667, 7.573, 9.33], [2.126, 3.488, 1.544], [10.698, 7.54, 7.116], [10.465, 5.893, 1.223], [2.404, 5.094, 6.584], [3.692, 5.002, 10.161], [3.543, 9.322, 2.341], [7.441, 5.394, 0.57], [0.792, 4.646, 9.099], [9.032, 3.105, 10.333], [6.056, 4.044, 8.492], [7.302, 10.708, 10.178], [2.79, 2.316, 8.691]]}}, "run_times": ["melt and quench on the learned potential PET-MAD-S 1.6 (with VASP's single points, to correct its pressure), 6 runs (97 to 104 atoms): 5,677 to 16,029 s each on 4 vCPUs (AMD EPYC, Intel Xeon).", "r²SCAN+rVV10 relaxation in VASP, 6 runs (97 to 104 atoms): 356 to 1,960 s each on 16 vCPUs (AMD EPYC, Intel Xeon).", "r²SCAN response to a field in VASP, 4 runs (97 to 104 atoms): 1,358 to 3,653 s each on 16 vCPUs (AMD EPYC, Intel Xeon).", "r²SCAN response to a field in VASP (again, by damped steps, as the Born charges had missed their sum rule), 2 runs (97 to 101 atoms): 3,703 to 4,615 s each on 16 vCPUs (AMD EPYC).", "r²SCAN+rVV10 force constants in VASP, 4 runs (97 to 104 atoms): 841 to 1,385 s each on 16 vCPUs (AMD EPYC, Intel Xeon).", "r²SCAN+rVV10 elastic constants in VASP, 6 runs (97 to 104 atoms): 1,296 to 2,736 s each on 16 vCPUs (AMD EPYC).", "HSE06 levels in VASP, 4 runs (97 to 104 atoms): 150 to 346 s each on 16 vCPUs (AMD EPYC, Intel Xeon).", "r²SCAN optical spectrum in VASP, 4 runs (97 to 104 atoms): 835 to 1,041 s each on 16 vCPUs (AMD EPYC)."]}